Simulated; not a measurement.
{"formula": "C6H8CdN10O4", "space_group": "C2/c", "property": "band gap under pressure", "method": {"name": "r²SCAN+rVV10, from cells of slightly less and more volume with the shape and atoms relaxed, at 0 K", "program": "dft", "known_error": "In our tests of r²SCAN on nine mostly stiff crystals without moments, the gap's dE/d ln V was on average 1.0 eV from the measured one and its dE/dP 7 meV per GPa, though a soft crystal's error per GPa can be many times that."}, "notes": ["Its molecules, chains or layers are only weakly bound to one another, so the modulus, and any slope per GPa, is rough.", "The remaining notes are on the crystal's structure and ground state.", "The gap in r²SCAN+rVV10 is typically 20 to 30% too narrow, by our tests."], "structure": {"cell": {"a": 13.602, "b": 10.466, "c": 8.643, "beta": 106.54}, "sites": [["Cd", "4e", 0, 0.2, 0.25], ["C", "8f", 0.0915, 0.3569, 0.0759], ["C", "8f", 0.1335, 0.4167, 0.9479], ["C", "8f", 0.2283, 0.0688, 0.4085], ["O", "8f", 0.0006, 0.3145, 0.0257], ["O", "8f", 0.1446, 0.3499, 0.2196], ["N", "8f", 0.1002, 0.0487, 0.9246], ["N", "8f", 0.1257, 0.0639, 0.3678], ["N", "8f", 0.1804, 0.1112, 0.9969], ["N", "8f", 0.2137, 0.34, 0.6267], ["N", "8f", 0.2373, 0.4608, 0.0093], ["H", "8f", 0.085, 0.4963, 0.89], ["H", "8f", 0.1314, 0.3448, 0.856], ["H", "8f", 0.1367, 0.3381, 0.5746], ["H", "8f", 0.2501, 0.2612, 0.6845]], "relaxed_in": "r²SCAN+rVV10", "starting_structure": "a measured one from the Crystallography Open Database"}, "values": {"gap_slope_with_pressure_meV_per_GPa": -90.7, "gap_slope_with_log_volume_eV": 1.65, "least_direct_gap_slope_with_log_volume_eV": 1.62, "hydrostatic_bulk_modulus_GPa": 18.2}, "ground_state": {"method": "r²SCAN+rVV10", "program": "dft", "energy_above_hull_meV_per_atom": 219, "band_gap_eV": 4.6, "magnetic_order": "none"}, "notes_on_the_results": {"notes": ["With 2% less and more volume (steps of 0.02 in ln V), and the shape and atoms relaxed, the pressure changes by +0.39 and −0.34 GPa, which is a bulk modulus of 18.2 GPa. Each 1% of volume changes a by −0.05%, b by 0.25% and c by 0.72%, and the angles too.", "The r²SCAN+rVV10 gap changes by −34 meV when squeezed and by +32 meV when stretched, so dE/d ln V is 1.65 eV and dE/dP is −90.7 meV per GPa.", "The least direct gap changes by −33 meV when squeezed and by +32 meV when stretched, so its dE/d ln V is 1.62 eV and its dE/dP is −89.1 meV per GPa."]}, "run_times": {"this_property": ["r²SCAN+rVV10 relaxation in a fixed cell, 9 runs (58 atoms, 72 k-points): from 29 s (1 step) to 4.2 min (10 steps) on 16 vCPUs, summing to 16 min.", "r²SCAN+rVV10 single point with band energies, 3 runs (58 atoms, 18 k-points, bands at 54 k-points): 30 to 31 s each on 16 vCPUs (Intel Xeon), summing to 92 s.", "Together these used 4.7 vCPU-hours."]}}